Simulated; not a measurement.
{"material": "amorphous In₆₃Zn₃₇ oxide", "family": "amorphous oxide semiconductors", "design": {"base": "In", "second": "Zn", "second_percent": 37, "third": null, "third_percent": 0, "fourth": null, "fourth_percent": 0}, "nominal_atomic_percent": {"In": 27.21, "O": 56.8, "Zn": 15.98}, "method": "One cell of this glass, which learned potentials quenched from the melt and DFT then relaxed. One cell's values scatter about the glass's. Springs kept the hot anions from pairing. So fast a quench leaves more disorder than a real glass has, and the composition may really crystallise or unmix. VASP then calculated the cells in r²SCAN+rVV10 at one k-point, without spin. A cell counts as relaxed if no force is over 0.15 eV/Å. A learned potential proposes how the ions follow a strain or a field, and directions in which it slides are pinned. That can leave one cell's modulus a fifth too high. The moduli are Voigt's averages, an upper bound. Neighbours are counted within 1.32 times the cation's usual distance to its three nearest anions, and their means are over the cations. The mean bond length averages each kind of bond's median. The formation energy is from the elements' crystals and molecules, whose runs had their own cutoff and k-meshes, with no correction. The electrons' responses are plain r²SCAN's. ε∞ is from our DFT code, by perturbation theory on a 3×3×3 mesh, with the cells as VASP had relaxed them. The ions' part of κ is VASP's, with Born charges from a finite field at one k-point. The spectrum is VASP's, of independent electrons on a 3×3×3 mesh, with the empty bands raised by HSE06's shift. Tauc's line is fitted where α is 30,000 to 200,000 per cm, and no gap is given where it ends well below the cells' lowest transitions. The index is at 633 nm, from our DFT code's ε∞, with that spectrum's dispersion.", "check_against_measurements": {"summary": "Against measurements on dense films and bulk glasses of oxides and oxynitrides, this method's mean error, and its root-mean-square error in a change, were: density 1% low and 5% (45 cases); Young's modulus 18% low and 21% (29 cases); index 1% high and 3% (34 cases); dielectric constant κ 3% low and 37% (76 cases); Tauc gap 13% low and 23% (31 cases, and 1 with no value). Over amorphous materials of all sorts, they were 1% high and 2% for 50 bond lengths, and 1% high and 13% for 53 coordination numbers. No formation energy or thermal conductivity was compared. Those cases had ε∞ from VASP's finite field at one k-point, so the index and κ with our DFT code's ε∞ haven't been compared with measurements.", "properties": {"density": {"bar": "met", "least_change_taken_as_resolved": "12%"}, "Young's modulus": {"bar": "missed, with an error in a change of 21% (23% among films), against a bar of 11% and 64% for predicting no change", "least_change_taken_as_resolved": "26%"}, "refractive index": {"bar": "missed, with an error in a change of 4.1% among films, against a bar of 3.5% and 19% for predicting no change", "least_change_taken_as_resolved": "7%"}, "dielectric constant κ": {"bar": "missed, with an error in a change of 37% (45% among films), against a bar of 15% and 90% for predicting no change", "least_change_taken_as_resolved": "57%"}, "mean bond length": {"bar": "missed, with an error in a change of 2.7% among films, against a bar of 2% and 22% for predicting no change", "least_change_taken_as_resolved": "4%"}, "mean coordination number": {"bar": "missed, with an error in a change of 13% (15% among films), against a bar of 10% and 69% for predicting no change", "least_change_taken_as_resolved": "17%"}}}, "atoms_in_the_cell": {"In": 28, "O": 58, "Zn": 16}, "density_g_per_cm3": 6.621, "youngs_modulus_gpa": 116.651, "mean_coordination": 5.25, "mean_bond_length_angstrom": 2.116, "formation_energy_ev_per_atom": -1.706, "static_dielectric_constant": 15.208, "refractive_index": 2.227, "bulk_modulus_gpa": 119.98, "shear_modulus_gpa": 43.593, "electronic_dielectric_constant": 4.599, "hse06_gap_between_levels_at_gamma_ev": 1.943, "failures": [], "structure_from_the_learned_potential": {"cubic_cell_side_angstrom": 10.939, "positions_angstrom": {"In": [[5.675, 8.111, 7.148], [0.718, 5.674, 8.815], [5.041, 2.043, 7.111], [7.171, 10.85, 1.837], [2.988, 10.201, 7.28], [5.209, 10.392, 4.957], [2.169, 2.537, 8.693], [4.636, 2.599, 0.917], [4.864, 10.873, 9.8], [6.273, 5.812, 0.376], [2.513, 1.666, 4.189], [8.042, 0.047, 7.894], [5.121, 4.913, 8.454], [0.383, 3.427, 0.462], [8.546, 7.171, 8.339], [10.675, 6.715, 5.583], [9.421, 3.455, 8.1], [4.151, 9.878, 1.882], [9.734, 9.037, 1.853], [1.153, 8.322, 10.831], [2.966, 7.252, 3.104], [0.13, 3.629, 5.402], [1.697, 0.707, 1.126], [3.096, 5.202, 5.997], [6.632, 7.692, 3.815], [9.99, 0.57, 10.377], [0.122, 9.078, 7.767], [8.166, 2.958, 1.586]], "O": [[7.658, 6.194, 4.89], [8.966, 0.281, 6.036], [10.364, 5.27, 4.167], [7.554, 4.211, 10.886], [10.525, 7.51, 9.096], [1.894, 9.159, 8.841], [6.6, 1.707, 0.775], [2.021, 5.649, 1.958], [7.935, 9.125, 2.98], [6.211, 0.841, 8.486], [0.346, 1.662, 4.576], [7.002, 3.686, 3.286], [2.125, 3.74, 4.748], [2.739, 8.457, 1.331], [1.233, 7.662, 4.261], [4.726, 6.247, 10.05], [4.035, 5.685, 4.153], [4.725, 8.449, 3.332], [8.578, 10.132, 0.38], [6.534, 3.653, 7.486], [8.217, 1.308, 3.181], [9.712, 4.597, 1.71], [4.099, 9.01, 6.015], [7.476, 9.036, 8.456], [10.551, 7.292, 1.154], [10.342, 10.039, 3.59], [0.411, 2.59, 7.377], [5.463, 0.195, 3.039], [10.075, 10.723, 8.461], [2.089, 6.709, 9.998], [6.878, 6.24, 2.31], [1.73, 2.669, 1.91], [7.879, 7.019, 10.458], [1.962, 4.155, 9.994], [0.337, 10.119, 0.625], [4.592, 4.683, 1.364], [0.939, 1.619, 10.24], [3.673, 0.851, 5.736], [9.964, 1.812, 1.209], [1.114, 5.559, 6.732], [10.233, 4.503, 9.854], [6.269, 1.351, 5.503], [5.809, 9.737, 0.437], [1.122, 10.219, 6.218], [4.016, 6.47, 7.383], [6.707, 6.389, 7.684], [3.724, 0.645, 0.533], [6.816, 9.066, 5.507], [9.401, 5.484, 7.37], [3.611, 3.628, 7.364], [4.941, 3.126, 9.822], [9.013, 3.299, 5.947], [9.662, 8.296, 6.354], [3.482, 0.944, 8.446], [8.618, 1.881, 9.188], [4.154, 2.642, 3.074], [4.578, 9.154, 8.672], [2.344, 10.795, 3.056]], "Zn": [[8.423, 5.167, 3.451], [3.5, 7.589, 9.015], [7.278, 8.875, 10.423], [2.818, 4.164, 2.897], [10.152, 1.026, 3.124], [6.843, 2.605, 9.736], [5.525, 4.952, 3.156], [8.785, 9.569, 4.945], [10.842, 0.836, 6.439], [8.137, 1.817, 5.123], [1.186, 9.629, 4.285], [5.888, 2.103, 3.738], [7.567, 4.992, 6.391], [3.117, 5.424, 0.163], [9.178, 5.712, 0.153], [0.174, 5.92, 2.453]]}}, "structure_relaxed_by_dft": {"cubic_cell_side_angstrom": 10.918, "positions_angstrom": {"In": [[5.665, 8.099, 7.13], [0.713, 5.653, 8.793], [5.029, 2.037, 7.096], [7.148, 10.831, 1.83], [2.982, 10.183, 7.261], [5.186, 10.372, 4.938], [2.186, 2.541, 8.693], [4.606, 2.599, 0.909], [4.85, 10.858, 9.781], [6.268, 5.805, 0.377], [2.504, 1.663, 4.171], [8.02, 0.047, 7.861], [5.121, 4.912, 8.428], [0.383, 3.421, 0.475], [8.527, 7.17, 8.315], [10.613, 6.689, 5.578], [9.39, 3.449, 8.104], [4.133, 9.854, 1.872], [9.709, 9.026, 1.84], [1.139, 8.296, 10.804], [2.962, 7.23, 3.094], [0.146, 3.616, 5.417], [1.684, 0.691, 1.123], [3.087, 5.207, 5.982], [6.626, 7.674, 3.817], [9.973, 0.57, 10.344], [0.132, 9.05, 7.76], [8.144, 2.952, 1.569]], "O": [[7.728, 6.221, 4.885], [8.95, 0.29, 6.015], [10.36, 5.23, 4.167], [7.529, 4.195, 10.852], [10.503, 7.5, 9.101], [1.893, 9.168, 8.85], [6.566, 1.707, 0.772], [2.021, 5.636, 1.949], [7.914, 9.107, 2.967], [6.2, 0.838, 8.468], [0.348, 1.658, 4.576], [6.998, 3.68, 3.291], [2.134, 3.737, 4.741], [2.727, 8.426, 1.318], [1.216, 7.618, 4.245], [4.73, 6.245, 10.023], [4.052, 5.696, 4.16], [4.72, 8.414, 3.309], [8.553, 10.128, 0.37], [6.539, 3.634, 7.481], [8.192, 1.306, 3.168], [9.689, 4.578, 1.711], [4.077, 8.982, 5.985], [7.45, 9.021, 8.432], [10.511, 7.261, 1.151], [10.324, 10.013, 3.581], [0.415, 2.599, 7.383], [5.443, 0.19, 3.027], [10.056, 10.699, 8.428], [2.08, 6.689, 9.97], [6.877, 6.229, 2.311], [1.729, 2.65, 1.914], [7.86, 7.008, 10.429], [1.965, 4.143, 10.0], [0.323, 10.086, 0.623], [4.592, 4.682, 1.362], [0.939, 1.614, 10.219], [3.653, 0.849, 5.725], [9.948, 1.803, 1.211], [1.112, 5.556, 6.713], [10.212, 4.497, 9.852], [6.255, 1.345, 5.497], [5.785, 9.717, 0.439], [1.118, 10.184, 6.211], [4.008, 6.469, 7.366], [6.701, 6.37, 7.641], [3.705, 0.646, 0.526], [6.799, 9.057, 5.498], [9.411, 5.48, 7.374], [3.61, 3.629, 7.34], [4.895, 3.119, 9.794], [8.994, 3.309, 5.946], [9.63, 8.281, 6.365], [3.478, 0.943, 8.429], [8.602, 1.869, 9.175], [4.145, 2.632, 3.066], [4.573, 9.145, 8.644], [2.343, 10.761, 3.051]], "Zn": [[8.429, 5.153, 3.433], [3.49, 7.585, 9.006], [7.256, 8.863, 10.401], [2.815, 4.153, 2.889], [10.133, 1.026, 3.126], [6.814, 2.598, 9.701], [5.514, 4.933, 3.152], [8.768, 9.56, 4.929], [10.821, 0.827, 6.449], [8.118, 1.829, 5.109], [1.185, 9.6, 4.283], [5.875, 2.091, 3.721], [7.573, 4.975, 6.361], [3.12, 5.419, 0.159], [9.191, 5.745, 0.169], [0.183, 5.914, 2.471]]}}, "run_times": ["melt and quench on the learned potential PET-MAD-S 1.6 (97 atoms): 5,410 s on 16 vCPUs (Intel Xeon).", "r²SCAN response to a field in our DFT code, 4 runs (97 to 102 atoms): 27 to 31 s each on one H100."]}